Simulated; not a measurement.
{"formula": "Ag2CuPS4", "space_group": "I-4", "property": "dielectric response", "method": {"name": "r²SCAN perturbation theory, at 0 K", "program": "dft"}, "notes": ["Our six compounds of Cu had electronic permittivities 15 to 38% too high.", "The indices and the reflectance, at normal incidence, hold well below the gap and above the vibrations, and the polarisability is by Clausius and Mossotti's relation. A single permittivity is a mean over directions, and the single index and the reflectance follow from the mean electronic permittivity. The principal indices are listed lowest first, and the birefringence is their spread.", "Tensors have x along a and y in the plane of a and b, and a Born tensor is that of the atom at its site's listed position, with a row for each direction of the field. An element's sites are numbered in the structure's order.", "The listed frequencies are harmonic, at Γ and transverse, with each degenerate set given once. Stability away from Γ wasn't calculated.", "The static permittivity is for a cell that keeps its shape, so it leaves out any part from a piezoelectric strain.", "The remaining notes are on the crystal's structure and ground state.", "r²SCAN puts Cu's and Ag's filled d levels too high, so such a compound's gap is typically 0.6 to 1.1 eV too narrow, and can close."], "caution": "Some of these results are doubtful; see the notes after them.", "values": {"static_permittivity": 9.95, "electronic_permittivity": 7.34, "ionic_permittivity": 2.61, "refractive_index": 2.71, "principal_refractive_indices": [2.687, 2.721, 2.721], "birefringence": 0.034, "reflectance_below_the_gap": 0.212, "electronic_polarisability_Å3_per_formula_unit": 25.8, "static_permittivity_tensor": [[10.4, 0, 0], [0, 10.4, 0], [0, 0, 9.15]], "electronic_permittivity_tensor": [[7.4, 0, 0], [0, 7.4, 0], [0, 0, 7.22]], "born_charges_e": [{"site": "Ag1", "mean": 1.04, "tensor": [[1.04, -0.09, 0], [0.09, 1.04, 0], [0, 0, 1.04]]}, {"site": "Ag2", "mean": 1.15, "tensor": [[1.36, 0.04, 0], [-0.04, 1.36, 0], [0, 0, 0.72]]}, {"site": "Cu", "mean": 0.75, "tensor": [[0.76, 0.31, 0], [-0.31, 0.76, 0], [0, 0, 0.73]]}, {"site": "P", "mean": 3.24, "tensor": [[3.22, 0.06, 0], [-0.06, 3.22, 0], [0, 0, 3.29]]}, {"site": "S", "mean": -1.54, "tensor": [[-1.62, 0.61, 0.56], [0.77, -1.57, -0.49], [0.7, -0.46, -1.44]]}], "infrared_active_frequencies_cm-1": [17, 53, 65, 93, 147, 156, 219, 266, 292, 304, 476, 479], "permittivity_that_each_adds": [0.37, 0.01, 0.04, 0.12, 0.78, 0.28, 0.0, 0.02, 0.11, 0.01, 0.29, 0.58], "other_optical_frequencies_cm-1": [243, 267, 388], "highest_polar_longitudinal_frequency_cm-1": 507}, "structure": {"cell": {"a": 5.645, "c": 10.004}, "sites": [["Ag", "2a", 0, 0, 0], ["Ag", "2c", 0, 0.5, 0.25], ["Cu", "2b", 0, 0, 0.5], ["P", "2d", 0, 0.5, 0.75], ["S", "8g", 0.1927, 0.27, 0.6307]], "relaxed_in": "r²SCAN", "starting_structure": "a calculated one from the Alexandria database"}, "ground_state": {"method": "r²SCAN", "program": "dft", "energy_above_hull_meV_per_atom": 6, "magnetic_order": "none"}, "notes_on_the_results": {"notes": ["The k-mesh may be coarse for the vibrations. It wasn't refined further, since a small error in their forces would change the static permittivity by under 4%.", "Of the 2.61 that the ions add to the mean permittivity, 0.78 comes from the vibration at 147 cm⁻¹ (kinetic energy 46% S, 21% Ag, 18% Cu and 15% P), 0.58 from that at 479 cm⁻¹ (61% P and 39% S) and 0.37 from that at 17 cm⁻¹ (75% Ag and 16% S). The polar vibrations' mean frequency, weighted by what each adds and taken over inverse squares, is 45 cm⁻¹.", "The lowest optical vibration's kinetic energy is 75% Ag and 16% S, and the highest one's 61% P and 39% S.", "The lowest frequency is too near zero to tell whether the crystal would distort, since for such a vibration a real one under 20 cm⁻¹ can't be told from an imaginary one."], "on_the_method": {"known_error": "In our tests against measurements, in r²SCAN, electronic permittivities over 5, in transition metals' compounds, were typically 16% too high (12 crystals), and static ones under 20 in those compounds were 13% off (10, mostly measured at room temperature)."}}, "run_times": {"this_property": ["r²SCAN DFPT Γ-point phonons, permittivity and Born charges with their ground state (8 atoms, 5×5×5 k-mesh, 5×5×5 k-mesh for the density and further k-points of its own for the field's response): 31 s on 16 vCPUs (AMD EPYC)."]}}